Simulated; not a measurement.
{"title": "an adsorbed RuO₃ taking F from the terrace, and leaving as RuO₃F, on Ru(10-10) with 9 F on the cell's terrace", "sort": "a metal adatom's uptake of a ligand, and its desorption", "process": "chemical etching, by neutral molecules or atoms in a vacuum, with no ions, light or solvent", "equation": "*RuO₃ + *F → RuO₃F(g)", "notation": "A star marks an atom or group that is bound to the metal, and (g) one molecule in the gas. The adatom is written with every ligand that touches it, whether or not that also touches the terrace.", "surface": "Ru(10-10), with one Ru adatom as *RuO₃, and 9 further F on the terrace in each cell (9.8 per nm²). A learned potential relaxed 240 arrangements, and DFT 3 of the lowest that have just those ligands on the adatom, a further F near it and a whole terrace. The lowest that kept those ligands and the terrace in DFT is used, and another form may be lower.", "series": [{"series": "A metal's adatom takes a ligand from the terrace and desorbs (the element that it takes: F; the atoms of that element that it already has: 0; its other ligands, which are O atoms: 3; the atoms of that element on the cell's terrace: 9)", "what_changes": "the metal and its face", "here": "Ru on Ru(10-10)"}, {"series": "A metal's adatom takes a ligand from the terrace and desorbs (the metal and its face: Ru on Ru(10-10); the element that it takes: F; the atoms of that element that it already has: 0; the atoms of that element on the cell's terrace: 9)", "what_changes": "its other ligands, which are O atoms", "here": 3}, {"series": "A metal's adatom takes a ligand from the terrace and desorbs (the metal and its face: Ru on Ru(10-10); the element that it takes: F; the atoms of that element that it already has: 0; its other ligands, which are O atoms: 3)", "what_changes": "the atoms of that element on the cell's terrace", "here": 9}], "method": {"slab": "The slab was cut from the bulk crystal, with 8 atomic layers. The lowest 4 are held at the bulk's places. For this record DFT relaxed all but the 32 held atoms of the slab's 77 (Ru₆₅O₃F₉), in a periodic cell of 10.79 by 10.07 Å at 122° (0.92 nm²) that is 22.5 Å high.", "dft": "Plane-wave PAW DFT, with a cutoff of 570 eV (around which the plane waves fade out), a 3×3 mesh of k-points centred on Γ, Gaussian smearing of 0.2 eV and a dipole correction. Each gas is one molecule in a box, at the same cutoff. Structures were converged on r²SCAN+rVV10's own forces, to 0.03 eV/Å unless a doubt says otherwise, by our optimiser, in which a learned potential only chooses the next point. Each energy is then a single point with a search for lower electronic states, magnetic ones included.", "search": "Paths were searched with the potential PET-MAD (PET-MAD-S 1.6, learned from r²SCAN without spin), with D3(BJ) added. From 8 choices of reacting atoms it relaxed 392 poses with the bonds half made, tried to climb from 37 of them to saddles, and drove the bonds from 40 other starts, and found 45 paths, repeats included. The choices were of these sorts: with F pulled along the terrace; with F pulled off the terrace. 8 of the lowest paths were then tried in DFT. The record gives the lowest, preferring those without side reactions. Each saddle has a negative curvature in DFT, and was followed down on both sides. A lower path, or another reaction altogether, may exist. Beside those counts, a second search from 57 new starts, with another learned potential, offered DFT three further paths. Lastly, a learned potential tried 12 hops, turns and uptakes, in search of a lower route, with any minima that the terrace's symmetry or an exchange of like atoms relates taken as one. That gave none that DFT confirmed as clearly lower.", "zero_point_terms": "They are harmonic, from the vibrations of 8 atoms at and around the reacting bonds, with all the others held.", "warnings": "The optimiser's points go through the program's interface for dynamics, which can warn of a trajectory's energy whenever the search jumps to an unrelated structure. A real change of electronic state at a given structure shows against its single point, and is then listed as a doubt."}, "known_errors": ["This sort of step hasn't been checked against measurements. In a related check of 14 measured bonds of H, O, Cl and I atoms to metals, r²SCAN+rVV10 overbound by a mean 12% (28% in the four with a halogen), where RPBE erred by 5%.", "In 25 such steps whose site and path were searched again, from other seeds and harder, the barrier moved by a mean 0.09 eV (16%). It fell by 0.1 to 0.2 eV in four, and rose by 0.1 to 0.5 eV in six. ", "Energies are electronic ones, extrapolated to no smearing, with no zero-point, thermal or entropy terms and no spin–orbit coupling. They hold for this slab and coverage, and the slab's size wasn't varied for this case.", "The adatom stands for one that a step edge, an ion or earlier etching has supplied, and the cost of making it isn't included. Real metals often etch through a thicker reacted layer, or as dimers and trimers, which weren't calculated."], "doubts": ["The leaving molecule has an open shell, for which semilocal DFT without spin–orbit coupling is less sure. That bears only on the energies to the gas.", "Some of these results are doubtful; see the notes after them."], "reacting_bonds": {"mechanism_searched": "The adatom binds one more F, which may also stay bound to the terrace. The path ends at the adsorbed RuO₃F, if that has a minimum, and the desorption is then given only as an energy.", "bonds_to_form": ["Ru65–F69"], "bonds_free_to_break_or_stay": ["Ru57–F69"]}, "outcome": "One saddle was found on the path. The step's largest rise is from the path's end to the products apart. At the path's end the new ligand is on 1 terrace atom.", "values": [{"quantity": "barrier", "definition": "The energy of the saddle less that of the surface before the step.", "eV": {"r²SCAN+rVV10": 0.08, "rev-vdW-DF2": 0.06, "RPBE": 0.05}, "agreement": "The slab's 2 methods with dispersion span 0.02 eV.", "zero_point_term_to_add_eV": {"r²SCAN+rVV10": -0.01}}, {"quantity": "reverse barrier", "definition": "The energy of the saddle less that of the path's end.", "eV": {"r²SCAN+rVV10": 0.32, "rev-vdW-DF2": 0.34, "RPBE": 0.41}, "agreement": "The slab's 2 methods with dispersion span 0.02 eV, or 6% of r²SCAN+rVV10's value.", "zero_point_term_to_add_eV": {"r²SCAN+rVV10": -0.04}}, {"quantity": "largest rise", "definition": "Each method's own largest rise from one state to a later one, between the reactants and the products, among the states that it calculated. In r²SCAN+rVV10 it's from the path's end to the products apart.", "eV": {"r²SCAN+rVV10": 5.43, "rev-vdW-DF2": 4.65, "RPBE": 2.21}, "agreement": "The slab's 2 methods with dispersion span 0.78 eV, or 14% of r²SCAN+rVV10's value.", "zero_point_term_to_add_eV": {"r²SCAN+rVV10": -0.05}}, {"quantity": "reaction energy", "definition": "The energy of the products apart less that of the surface before the step. It's negative where the step releases energy. The surface after is the lowest of 3 relaxed forms.", "eV": {"r²SCAN+rVV10": 5.2, "rev-vdW-DF2": 4.37, "RPBE": 1.86}, "agreement": "The slab's 2 methods with dispersion agree on the sign, and span 0.83 eV, or 16% of r²SCAN+rVV10's value. RPBE, without dispersion, has the same sign as r²SCAN+rVV10.", "zero_point_term_to_add_eV": {"r²SCAN+rVV10": -0.01}}, {"quantity": "reaction energy before anything leaves", "definition": "The energy of the path's end less that of the surface before the step. The path's end may not be the adsorbed product's lowest form.", "eV": {"r²SCAN+rVV10": -0.24, "rev-vdW-DF2": -0.28, "RPBE": -0.36}, "zero_point_term_to_add_eV": {"r²SCAN+rVV10": 0.04}}, {"quantity": "desorption energy of what leaves", "definition": "The energy of the products apart less that of the path's end. It includes the surface's relaxation afterwards, and no barrier to it was searched for. The path's end may not be the adsorbed product's lowest form.", "eV": {"r²SCAN+rVV10": 5.43, "rev-vdW-DF2": 4.65, "RPBE": 2.21}, "agreement": "The slab's 2 methods with dispersion agree on the sign, and span 0.78 eV, or 14% of r²SCAN+rVV10's value. RPBE, without dispersion, has the same sign as r²SCAN+rVV10.", "zero_point_term_to_add_eV": {"r²SCAN+rVV10": -0.05}}, {"quantity": "reaction energy to the lowest adsorbed product found", "definition": "The energy of the lowest adsorbed product of a separate search, to which no path was calculated, less that of the surface before the step. In it the adatom is on 4 terrace atoms, and has O at 1.90 Å (on 1 terrace atom), O at 2.06 Å (on 2 terrace atoms), F at 2.07 Å (on 1 terrace atom) and O at 2.07 Å (on 2 terrace atoms).", "eV": {"r²SCAN+rVV10": -0.57, "rev-vdW-DF2": -0.56, "RPBE": -0.68}, "agreement": "The slab's 2 methods with dispersion agree on the sign, and span 0.01 eV, or 2% of r²SCAN+rVV10's value. RPBE, without dispersion, has the same sign as r²SCAN+rVV10."}, {"quantity": "desorption energy from the lowest adsorbed product found", "definition": "The energy of the products apart less that of this adsorbed product. No barrier to it was searched for.", "eV": {"r²SCAN+rVV10": 5.77, "rev-vdW-DF2": 4.93, "RPBE": 2.53}, "agreement": "The slab's 2 methods with dispersion agree on the sign, and span 0.84 eV, or 15% of r²SCAN+rVV10's value. RPBE, without dispersion, has the same sign as r²SCAN+rVV10."}], "rate_constants": {"about": "log₁₀ of rates in s⁻¹ over one saddle at one site, by harmonic transition-state theory. Each takes its method's energies, and r²SCAN+rVV10's quantum vibrations of the atoms that the zero-point terms cover, with those under 50 cm⁻¹ raised to that. The spread is that of the methods with dispersion. It isn't the whole error, since tunnelling, other paths, anharmonic motion and the other atoms' entropy are left out. None is given where a barrier is too low for the theory, or from a molecule that the method binds by under 3kT. They haven't been checked against measurements, and aren't rates of growth or etching.", "tables": [{"of": "From the surface before the step over the saddle. The products lie above this saddle, so the whole step can be far slower.", "rates": [{"celsius": 25, "log10_per_second": {"r²SCAN+rVV10": 11.2, "rev-vdW-DF2": 11.5, "RPBE": 11.6}, "spread_in_decades": 0.3}, {"celsius": 250, "log10_per_second": {"r²SCAN+rVV10": 11.8, "rev-vdW-DF2": 11.9, "RPBE": 12.0}, "spread_in_decades": 0.1}, {"celsius": 600, "log10_per_second": {"r²SCAN+rVV10": 12.1, "rev-vdW-DF2": 12.2, "RPBE": 12.2}, "spread_in_decades": 0.1}]}, {"of": "Backwards from the path's end over the saddle.", "rates": [{"celsius": 25, "log10_per_second": {"r²SCAN+rVV10": 8.4, "rev-vdW-DF2": 7.9, "RPBE": 6.8}, "spread_in_decades": 0.5}, {"celsius": 250, "log10_per_second": {"r²SCAN+rVV10": 10.6, "rev-vdW-DF2": 10.3, "RPBE": 9.6}, "spread_in_decades": 0.3}, {"celsius": 600, "log10_per_second": {"r²SCAN+rVV10": 11.8, "rev-vdW-DF2": 11.6, "RPBE": 11.2}, "spread_in_decades": 0.2}]}]}, "notes": ["In the surface after the step the other adsorbed F atoms are in the lowest arrangement that was relaxed for this record, so the energies to the gas include their rearranging.", "In rev-vdW-DF2 the atoms' moments differ much from r²SCAN+rVV10's in the surface before the step, the saddle, the path's end and the surface after the step.", "In RPBE the atoms' moments differ much from r²SCAN+rVV10's in the surface before the step, the saddle, the path's end and the surface after the step."], "states": {"about": "All of these are r²SCAN+rVV10's, unless a key names another method. An atom's number is its place in the cell, and a bonded neighbour is any atom within about 1.3 times the sum of the covalent radii, which at a saddle can be a mere contact. Energies count from the surface before the step, with any arriving gas far away. An imaginary wavenumber is from DFT's curvature along a direction that the optimiser's model gave, so its size is a lower limit. Atoms' moments are Hirshfeld's. Where a molecule has no bound empty level, its LUMO is a state of its box. A d band's centre is taken from 10 eV below the Fermi level to 5 eV above. The dipole is the whole cell's, and is positive where its positive end is on top.", "in_order": [{"state": "the surface before the step", "is": "a minimum", "energy_eV": 0.0, "lengths_Å": {"Ru65–F69": 3.0, "Ru57–F69": 2.06}, "bonded_neighbours_Å": {"Ru57": "F69 2.06, F73 2.29, 8 Ru at 2.60 to 2.70", "Ru65": "O66 1.92, O68 1.96, O67 1.97, Ru62 2.51, Ru55 2.53, Ru63 2.66, Ru49 2.67", "F69": "Ru57 2.06, Ru63 2.12"}, "bader_charges_e": {"Ru57": 0.51, "Ru65": 1.09, "F69": -0.62}, "moments_muB": {"cell": 1.29, "Ru57": 0.53, "Ru65": 0.78, "F69": 0.03}, "work_function_eV": 6.36, "d_band_centres_from_the_fermi_level_eV": {"Ru57": -1.95, "Ru65": -1.9}, "cell's_moment_by_method_muB": {"r²SCAN+rVV10": 1.3, "rev-vdW-DF2": 0.0, "RPBE": 0.0}, "dipole_e_Å": -0.76}, {"state": "the path's start", "is": "a minimum", "energy_eV": 0.0, "lengths_Å": {"Ru65–F69": 3.0, "Ru57–F69": 2.06}}, {"state": "the saddle", "is": "a saddle", "energy_eV": 0.08, "lengths_Å": {"Ru65–F69": 2.44, "Ru57–F69": 2.22}, "angles_deg": {"Ru57–F69–Ru65": 112}, "imaginary_wavenumber_per_cm": 105, "bonded_neighbours_Å": {"Ru57": "F76 2.12, F69 2.22, F73 2.22, 8 Ru at 2.59 to 2.78", "Ru65": "O66 1.92, O67 1.94, O68 1.99, Ru62 2.56, Ru55 2.56, Ru63 2.62, Ru49 2.64", "F69": "Ru63 2.11, Ru57 2.22"}, "bader_charges_e": {"Ru57": 0.57, "Ru65": 1.12, "F69": -0.64}, "moments_muB": {"cell": 0.46, "Ru57": 0.08, "Ru65": -0.51, "F69": -0.01}, "work_function_eV": 6.4, "dipole_e_Å": -0.77, "other_bonds_since_the_reactants": "Ru57–F76 formed, and Ru59–F76 parted"}, {"state": "the path's end", "is": "a minimum", "energy_eV": -0.24, "lengths_Å": {"Ru65–F69": 2.04, "Ru57–F69": 2.96}, "bonded_neighbours_Å": {"Ru57": "F76 2.10, F73 2.18, 8 Ru at 2.57 to 2.73", "Ru65": "O66 1.89, O67 1.95, O68 2.13, F69 2.04, Ru55 2.52, Ru62 2.63, Ru63 2.64, Ru49 2.79", "F69": "Ru65 2.04, Ru63 2.10"}, "bader_charges_e": {"Ru57": 0.47, "Ru65": 1.2, "F69": -0.62}, "moments_muB": {"cell": -1.21, "Ru57": 0.06, "Ru65": 0.0, "F69": 0.0}, "work_function_eV": 6.53, "dipole_e_Å": -0.84, "other_bonds_since_the_reactants": "Ru57–F76 formed, and Ru59–F76 and Ru63–O66 parted"}, {"state": "the surface after the step", "is": "a minimum", "bonded_neighbours_Å": {"Ru57": "F70 2.08, F73 2.25, 8 Ru at 2.60 to 2.75"}, "bader_charges_e": {"Ru57": 0.4}, "moments_muB": {"cell": -1.47, "Ru57": 0.33}, "work_function_eV": 6.35, "cell's_moment_by_method_muB": {"r²SCAN+rVV10": 1.5, "rev-vdW-DF2": 0.0, "RPBE": 0.0}, "dipole_e_Å": -0.74}, {"state": "the leaving gas", "is": "a molecule of RuO₃F", "lengths_Å": {"Ru65–F69": 1.84}, "bonded_neighbours_Å": {"Ru65": "O66 1.68, O68 1.68, O67 1.71, F69 1.84", "F69": "Ru65 1.84"}, "bader_charges_e": {"Ru65": 2.31, "F69": -0.52}, "moments_muB": {"molecule": 1.0, "Ru65": 0.48, "O67": 0.42}, "homo_lumo_gap_eV": {"r²SCAN+rVV10": 0.75}}]}, "structures": {"about": "Positions in Å of the reacting groups and the atoms that hold them, with the vacuum along +z. The minima and saddles are r²SCAN+rVV10's. The slab is periodic in its plane, so two bonded atoms may be printed a cell apart.", "the path's start": "Ru49 4.06 5.30 13.02; Ru55 1.36 5.29 12.93; Ru57 5.36 7.44 13.74; Ru60 0.03 3.19 13.78; Ru61 0.12 7.42 13.90; Ru62 2.67 3.12 13.69; Ru63 2.72 7.41 13.81; Ru64 5.28 3.25 13.84; Ru65 2.50 5.14 15.18; O66 1.44 6.73 15.30; O67 1.36 3.54 15.23; O68 4.42 4.77 14.97; F69 4.11 7.66 15.37", "the saddle": "Ru49 4.07 5.34 13.02; Ru55 1.37 5.30 12.92; Ru57 5.37 7.47 13.81; Ru60 0.04 3.24 13.78; Ru61 0.02 7.40 13.88; Ru62 2.67 3.14 13.71; Ru63 2.67 7.43 13.78; Ru64 5.27 3.24 13.82; Ru65 2.56 5.23 15.19; O66 1.32 6.69 15.27; O67 1.39 3.68 15.23; O68 4.47 4.72 14.95; F69 3.92 7.23 15.47", "the path's end": "Ru49 4.06 5.34 13.02; Ru55 1.38 5.30 12.91; Ru57 5.45 7.46 13.73; Ru60 0.02 3.22 13.78; Ru61 0.09 7.28 13.96; Ru62 2.69 3.16 13.74; Ru63 2.72 7.43 13.73; Ru64 5.27 3.25 13.84; Ru65 2.36 5.30 15.23; O66 0.77 6.29 15.45; O67 1.38 3.61 15.20; O68 4.40 4.78 14.91; F69 3.29 7.05 15.71"}, "notes_on_the_results": {"doubts": ["In r²SCAN+rVV10 this slab is slightly lower with weak magnetic moments, which are probably an artefact of the functional.", "The program warned of the electronic state or energy of the saddle (changed spin, unconfirmed state)."]}, "run_times": ["search for an adatom's site with the learned potential PET-MAD and D3(BJ), 2 runs (77 atoms): 1,158 to 1,211 s each on 16 vCPUs (AMD EPYC).", "r²SCAN+rVV10 relaxation, with the learned potential PET-MAD choosing the steps, 13 runs (72 to 77 atoms): 234 to 5,687 s each on 16 vCPUs (AMD EPYC, AMD EPYC 9755, Intel Xeon, Intel Xeon 6975P-C, Intel Xeon Platinum 8259CL, Intel Xeon Platinum 8375C, Intel Xeon Platinum 8488C).", "r²SCAN+rVV10 single point, with a search for lower electronic states, 16 runs (72 to 77 atoms): 2,193 to 7,696 s each on 16 vCPUs (AMD EPYC, AMD EPYC 9755, Intel Xeon, Intel Xeon 6975P-C, Intel Xeon Platinum 8375C, Intel Xeon Platinum 8488C).", "r²SCAN+rVV10 relaxations of a molecule in the DFT code, from several shapes and spins (5 atoms): 1,970 s on 8 vCPUs (Intel Xeon).", "starts for a second search with the learned potential PET-MAD and D3(BJ), 2 runs (77 atoms): 296 to 304 s each on 8 vCPUs (AMD EPYC).", "searches for saddles and their ends with a learned potential, and not DFT, 7 runs (77 atoms): 2 to 27 s each on one shared H100.", "single points on a second search's paths with the learned potential PET-MAD and D3(BJ), 2 runs (77 atoms): 94 to 100 s each on 4 vCPUs (AMD EPYC).", "search for the step's paths with the learned potential PET-MAD and D3(BJ), 2 runs (77 atoms): 1,292 to 2,055 s each on 16 vCPUs (AMD EPYC).", "r²SCAN+rVV10 search for saddles and their ends in the DFT code, with the learned potential PET-MAD choosing the steps (77 atoms): 22,527 s on 16 vCPUs (Intel Xeon).", "relaxations with the learned potential PET-MAD and D3(BJ) (72 atoms): 282 s on 8 vCPUs (Intel Xeon).", "r²SCAN+rVV10 relaxation of a molecule in the DFT code, with the learned potential PET-MAD choosing the steps, 2 runs (5 atoms): 151 to 253 s each on 8 vCPUs (AMD EPYC, AMD EPYC 9755).", "r²SCAN+rVV10 single point of a molecule in the DFT code, with a search for lower electronic states, 2 runs (5 atoms): 61 to 90 s each on 8 vCPUs (AMD EPYC, AMD EPYC 9755).", "rev-vdW-DF2 single point of a molecule in the DFT code, with a search for lower electronic states (5 atoms): 40 s on 8 vCPUs (AMD EPYC).", "RPBE single point of a molecule in the DFT code, with a search for lower electronic states (5 atoms): 40 s on 8 vCPUs (AMD EPYC).", "rev-vdW-DF2 single point, with a search for lower electronic states, 2 runs (77 atoms): 607 to 821 s each on 16 vCPUs (Intel Xeon 6975P-C, Intel Xeon Platinum 8375C).", "RPBE single point, with a search for lower electronic states, 2 runs (77 atoms): 597 to 668 s each on 16 vCPUs (Intel Xeon 6975P-C, Intel Xeon Platinum 8488C).", "rev-vdW-DF2 single points on 3 structures in the DFT code, with a search for lower electronic states (77 atoms): 1,846 s on 16 vCPUs (Intel Xeon 6975P-C).", "RPBE single points on 3 structures in the DFT code, with a search for lower electronic states (77 atoms): 2,679 s on 16 vCPUs (Intel Xeon Platinum 8488C).", "r²SCAN+rVV10 force constants by finite differences in the DFT code, 4 runs (72 to 77 atoms): 3,697 to 7,622 s each on 16 vCPUs (AMD EPYC 9755, Intel Xeon 6975P-C).", "r²SCAN+rVV10 force constants by finite differences in the DFT code (5 atoms): 393 s on 8 vCPUs (AMD EPYC).", "relaxations with a learned potential, and not DFT (77 atoms): 1 s on one shared H100.", "r²SCAN+rVV10 rough relaxation of a proposed saddle across its mode in the DFT code, with the learned potential PET-MAD choosing the steps (77 atoms): 3,005 s on 16 vCPUs (AMD EPYC 9755)."]}